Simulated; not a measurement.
{"formula": "Na2LiAsS4", "space_group": "I-42m", "property": "refractive index and optical absorption", "method": {"name": "r²SCAN by independent particles, moved to HSE06's gap, without excitons, local fields, phonons or spin–orbit coupling", "program": "dft", "known_error": "In our tests on 54 crystals with direct gaps over 1.2 eV, it missed the refractive index measured below the gap by 3% on average, while Abbe numbers were about a quarter too high, and absorption near the edge was often only half the measured."}, "notes": ["The onsets share the error of HSE06's gap. In our tests on 150 semiconductors to which it gave 1 to 4 eV, HSE06 missed the measured gap by 0.3 eV on average, and was up to about 1 eV too narrow in ionic ones.", "Coordinates of k are in the reciprocal axes of the conventional cell.", "The remaining notes are on the crystal's structure and ground state.", "The gap in r²SCAN is typically 20 to 30% too narrow, by our tests."], "values": {"refractive_index_at_long_wavelengths": 2.17, "electronic_permittivity": 4.71, "refractive_index_at_589_nm": 2.26, "refractive_index_at_589_nm_by_polarisation": {"across c": 2.23, "along c": 2.33}, "birefringence_at_long_wavelengths": 0.077, "birefringence_at_589_nm": 0.095, "abbe_number": null, "onset_of_direct_absorption_at_1_per_μm_eV": 3.51, "onset_above_band_gap_eV": 0.79, "onset_of_direct_absorption_at_10_per_μm_eV": 4.05, "direct_absorption_at_589_nm_per_μm": 0, "efficiency_of_an_ideal_solar_cell_0.5_μm_thick_by_direct_absorption_percent": 1.8}, "structure": {"cell": {"a": 7.165, "c": 6.398}, "sites": [["Na", "4c", 0, 0.5, 0], ["Li", "2a", 0, 0, 0], ["As", "2b", 0, 0, 0.5], ["S", "8i", 0.1711, 0.1711, 0.2941]], "relaxed_in": "r²SCAN", "starting_structure": "a calculated one, made by putting other elements into a structure from the Materials Project or the Crystallography Open Database and relaxing it with the learned potential PET-OMat"}, "ground_state": {"method": "r²SCAN", "program": "dft", "energy_above_hull_meV_per_atom": 23, "magnetic_order": "none"}, "notes_on_the_results": {"notes": ["Every transition is moved up by 0.74 eV, which makes the least direct gap 2.72 eV, as in HSE06. That is also its band gap.", "The transition across r²SCAN's least direct gap, at the zone-boundary point k = (1, 0, 0), is forbidden or nearly so: its Kane energy 2|p|²/m is under 0.01 eV. The first transition at that point whose mean Kane energy is 1 eV or more lies 2.45 eV higher.", "Direct absorption that is under 1 per μm, but can still matter in a thick piece, begins at the least direct gap of 2.72 eV.", "Some polarisation reaches 1 per μm at 3.39 eV, and at 3.63 eV all of them do, a spread of 0.24 eV. By axis, it is first reached at 3.63 eV across c and 3.39 eV along c.", "Up to 10 eV, the mean ε₂, smoothed by 0.1 eV, has peaks of 4.5 at 4.6 eV, 9.0 at 6.7 eV and 6.8 at 9.3 eV.", "The mean index rises by 0.0767 from 656 to 486 nm, for an Abbe number of 16.5, which doesn't count, since the crystal absorbs at or near those wavelengths.", "Sunlight (AM1.5G) offers 3.8 mA/cm² above the band gap of 2.72 eV, of which a film 500 nm thick on a mirror, with no reflection at its front, absorbs 0.8. With only the radiative loss of a perfect absorber with that gap, a film's efficiency would be 1.8%.", "The remaining notes are on the crystal's structure and ground state.", "The crystal's relaxation began in space group P-42_1c with 16 atoms in the primitive cell, and ended within 0.03 Å of the higher symmetry of space group I-42m."]}, "run_times": {"this_property": ["HSE06 single point (8 atoms, 4×4×4 k-mesh): 9 s on 16 vCPUs (Intel Xeon).", "r²SCAN single point with independent-particle optics (8 atoms, 5×5×5 k-mesh, 62 bands, k·p interpolation between the k-points): 26 s on 4 vCPUs (Intel Xeon).", "r²SCAN single point with independent-particle optics (8 atoms, 5×5×5 k-mesh, 1 k-point for the optics, 14 empty bands): 10 s on 4 vCPUs (Intel Xeon).", "Together these used 4.8 vCPU-minutes."]}}